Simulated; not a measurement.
{"formula": "AgNp2I8", "space_group": "C2/m", "property": "Bader charges", "method": {"name": "r²SCAN+rVV10, with Bader's analysis of the density", "program": "our DFT code", "known_error": "In our tests on over 100 crystals, our DFT code's and VASP's mean charges of an element differed by 0.01 e in the median, and by about 0.3 e at most, in perchlorates, where our DFT code's match a calculation with all the electrons."}, "notes": ["Sites are numbered by element in the order of the structure's list, and are given only where an element's atoms differ by 0.05 e or more.", "A Bader charge is not an oxidation state: in a salt it's usually smaller, and in an alloy it also counts how the atoms share the space.", "Our own script averages the atoms' charges, and gives any maximum of the density on a bond between two like atoms of a non-metal or metalloid to those atoms.", "Electrons between the atoms, as in an electride, count as an atom's unless the density has a maximum there.", "The values leave out spin–orbit coupling.", "The remaining notes are on the crystal's structure and ground state.", "A partly filled 5f shell has several states in r²SCAN, and a calculation can end in one that is up to 0.1 eV per atom above the lowest, with another gap and another ranking of the magnetic orders.", "The ground state's moments on neptunium are the spins alone, without the orbital moments that spin–orbit coupling brings. The real moments on neptunium, and their order, may be quite different, or they may vanish.", "Without a U, r²SCAN+rVV10 can turn an insulating oxide or halide with moments into a metal.", "r²SCAN+rVV10 can give a metal moments that are too large, or that the real one lacks, and can choose the wrong order."], "caution": "The crystal's structure or ground state is in some doubt; see the notes after the results.", "structure": {"cell": {"a": 23.254, "b": 4.256, "c": 8.321, "beta": 85.96}, "sites": [["Ag", "2a", 0, 0, 0], ["Np", "4i", 0.3402, 0, 0.3126], ["I", "4i", 0.1037, 0, 0.4719], ["I", "4i", 0.1387, 0, 0.9741], ["I", "4i", 0.2652, 0, 0.6832], ["I", "4i", 0.4863, 0, 0.2288]], "relaxed_in": "r²SCAN+rVV10", "starting_structure": "a calculated one from the Alexandria database"}, "values": {"mean_charges_e": {"Ag": 0.42, "Np": 1.82, "I": -0.51}, "charges_of_unlike_sites_e": {"I1": -0.53, "I2": -0.58, "I3": -0.6, "I4": -0.32}, "mean_basin_volumes_Å3": {"Ag": 20.1, "Np": 22.6, "I": 43.0}}, "ground_state": {"method": "r²SCAN+rVV10", "program": "our DFT code", "energy_above_hull_meV_per_atom": 0, "magnetic_order": "ferromagnetic", "kind_of_order_is_decided_in_this_method": false}, "notes_on_the_results": {"notes": ["The remaining notes are on the crystal's structure and ground state.", "The crystal's relaxation moved far from the starting structure.", "The magnetic order is undecided, since the lowest states are too close to rank with confidence.", "The ground state's Fermi level lies about 0.3 eV below a gap of about 1.2 eV, with 1 hole between them for every 11 atoms. r²SCAN puts the filled 5f levels of neptunium too high and the empty ones too low, which can close a gap, and then makes its magnetic order unreliable.", "Spin–orbit coupling takes the ground state's density of states at the Fermi level from 0.33 to 0.47 per eV per atom."]}, "run_times": {"this_property": ["Our DFT code, r²SCAN+rVV10 single point with Bader charges (11 atoms, 270 k-points, spin-polarised): 2.9 min on 16 vCPUs (Intel Xeon)."]}}